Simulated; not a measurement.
{"formula": "Sr3YbMn2O8", "space_group": "Amm2", "property": "electric field gradients and quadrupole couplings", "method": {"name": "r²SCAN+U (U = 1.7 eV on Mn)", "program": "dft", "known_error": "In our tests on 74 crystals, none a known magnet or with a U, 83 quadrupole couplings lay typically 10% from the measured ones, but small ones can be far off, and in four salts with nearly degenerate d orbitals Fe's Mössbauer splittings were mostly 1.6 to 3 times too large."}, "notes": ["Spin–orbit coupling is left out, which can move the gradients at and beside Yb. In our tests it moved some heavy elements' by next to nothing, and Bi's in Bi₂Se₃ by over half.", "The gradients are those of the magnetic state, whose order, uneven filling of the orbitals or slight distortion can give a site a gradient or an asymmetry that the structure's symmetry forbids. An NQR line leaves out the hyperfine field of that order, which would split it.", "The remaining notes are on the crystal's structure and ground state.", "r²SCAN binds trivalent Yb too weakly, by about 0.6 eV for each Yb atom beyond its usual error, and divalent YbCl₂ by 0.4, in our tests against measurement. It also puts Yb's filled 4f levels too high, which narrows the gap of a compound of divalent Yb or closes it.", "r²SCAN+U can choose the wrong magnetic order, or give one to a crystal that really has none."], "caution": "Some of these results are doubtful; see the notes after them.", "structure": {"cell": {"a": 5.41, "b": 5.403, "c": 12.16}, "sites": [["Sr", "2a", 0, 0, 0], ["Sr", "2a", 0, 0, 0.289], ["Sr", "2b", 0.5, 0, 0.4973], ["Yb", "2b", 0.5, 0, 0.7779], ["Mn", "2a", 0, 0, 0.6442], ["Mn", "2b", 0.5, 0, 0.1428], ["O", "2a", 0, 0, 0.4877], ["O", "2a", 0, 0, 0.8032], ["O", "2b", 0.5, 0, 0.3004], ["O", "2b", 0.5, 0, 0.9719], ["O", "8f", 0.258, 0.244, 0.6487]], "relaxed_in": "r²SCAN+U (U = 1.7 eV on Mn)", "starting_structure": "a guess, made by putting other elements into another crystal's structure, and relaxing or resizing it with learned potentials"}, "values": {"sites": null}, "ground_state": {"method": "r²SCAN+U", "program": "dft", "energy_above_hull_meV_per_atom": 33, "magnetic_order": "ferrimagnetic", "kind_of_order_is_decided_in_this_method": false}, "notes_on_the_results": {"notes": ["The gradients are for atoms at rest. Vzz is the tensor's principal value of largest size, in 10²¹ V/m², and η its asymmetry. C_Q is the size of eQVzz/h, for ⁵⁵Mn, which has spin 5/2 and Q = +330 mb (Stone, IAEA, INDC(NDS)-0833, 2021). A site's number counts its element's sites in the structure's order. None is given as a value, since a gradient at Mn didn't settle.", "The gradient at Mn1 didn't settle, since its Vzz of about +0.57 changes by 0.15 on a coarser mesh of k-points.", "At Mn2, Vzz = +3.01 along c (towards a neighbouring O) and η = 0.20, so ⁵⁵Mn has C_Q = 24.0 MHz and its highest NQR line at 7.14 MHz.", "By Löwdin's projections, Mn2's d orbitals hold 5.02 electrons, and dxy + dx²−y² − (dxz + dyz)/2 − dz² is +0.06, with z along the axis of Vzz. These counts move charge from anions to cations, so they compare only between sites with like neighbours, and to about 0.03 electron. A positive imbalance makes Vzz more positive, but uneven p orbitals, which aren't counted, often outweigh it.", "Vzz at other sites: Sr1 −3.28, Sr2 −2.78, Sr3 −4.27, Yb −13.1, O1 +5.33, O2 −3.90 (with η = 0.93, so of unsure sign), O3 +5.87, O4 +5.57, O5 +9.68. Vzz at Yb is unsure, since the f shell may be partly filled, and this calculation can't be relied on for which of its orbitals are filled.", "At another element's site that isn't called unsure, a coarser mesh of k-points may change the gradient by up to a quarter, or by 0.04 × 10²¹ V/m² where it is small.", "The remaining notes are on the crystal's structure and ground state.", "The magnetic order is undecided, since the states that were compared may fill their orbitals differently.", "The electrons with a U may settle in several states, and this is the lowest that a search found in this cell.", "The crystal comes out as a metal with its U, which suits insulators: a U favours moments, and an order of charges or orbitals that would open a gap can be missed."]}, "run_times": {"this_property": ["r²SCAN+U single point with electric field gradients, 2 runs (14 atoms, spin-polarised): 7.6 min (480 k-points) and 16 min (1,152 k-points) on 16 vCPUs (Intel Xeon).", "r²SCAN+U single point (14 atoms, 504 k-points, spin-polarised): 3.6 min on 16 vCPUs (AMD EPYC).", "Together these used 7.2 vCPU-hours."]}}